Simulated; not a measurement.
{"formula": "AlTa2O6", "space_group": "P4_2/mnm", "property": "orbital make-up of the electronic states", "method": {"name": "r²SCAN, with Löwdin's projections of the states", "program": "our DFT code", "known_error": "In our tests on 61 crystals, our DFT code and VASP agreed within 0.05 eV on a centre and 1 point on a share nine times in ten, but another choice of orbitals often changes a share by 10 to 60% of itself, and typically moves a centre by 0.1 eV, or by 0.3 for an early metal's d and 0.7 for a metal's p."}, "notes": ["Our DFT code projects the states on free atoms' orbitals, made orthogonal by Löwdin's method, and our own script averages over energy, so counts and shares are approximate.", "A shell's centre is the mean energy of the middle 80% of its filled states, over all its element's atoms, and its marks are the means around their 10% and 90% points. Its count includes its share of the bonds, so a formally empty shell has one too.", "What a shell has below the lowest energy that is counted, as in the 2s bands of N, O and F, is left out, so its count can be short.", "Energies are from the valence-band top, and states are counted down to −12 eV. A shell may have gaps between its marks, so its centre is a mean and needn't be a level. Weight in a distant band can pull a mark far out, and the centre too.", "The shares of the highest filled and the lowest empty state are means over any states that are degenerate with them. Those within 0.3 eV can differ, since a flatter band nearby can outweigh that state.", "The rest of the states lies in shells that aren't named, such as most elements' outer s, or in no orbital, as between the atoms. Most metals' empty p shells aren't projected on, so their neighbours' counts and shares take in part of that weight.", "These states are calculated without spin–orbit coupling, which would split Ta 5d.", "The remaining notes are on the crystal's structure and ground state.", "r²SCAN can choose the wrong magnetic order, or give one to a crystal that really has none."], "caution": "The crystal's structure or ground state is in some doubt; see the notes after the results.", "values": {"filled_shells": {"Al 3p": {"electrons_per_atom": 0.6, "centre_eV": -7.33, "lower_mark_eV": -8.6, "upper_mark_eV": -4.9}, "Ta 5d": {"electrons_per_atom": 2.5, "centre_eV": -6.13, "lower_mark_eV": -8.7, "upper_mark_eV": -0.6}, "O 2p": {"electrons_per_atom": 5.0, "centre_eV": -5.75, "lower_mark_eV": -8.3, "upper_mark_eV": -3.8}}, "shares_within_0.3_eV_of_the_valence_band_top_percent": {"Ta 5d": 78, "O 2p": 16, "Al 3p": 1, "the rest": 5}, "shares_within_0.3_eV_of_the_conduction_band_bottom_percent": {"Ta 5d": 81, "O 2p": 13, "Al 3p": 1, "the rest": 5}, "shares_of_the_highest_filled_state_percent": {"Ta 5d": 78, "O 2p": 18, "Al 3p": 3, "the rest": 2}, "shares_of_the_lowest_empty_state_percent": {"Ta 5d": 82, "O 2p": 13, "Al 3p": 1, "the rest": 5}}, "structure": {"cell": {"a": 4.632, "c": 8.98}, "sites": [["Al", "2a", 0, 0, 0], ["Ta", "4e", 0, 0, 0.3392], ["O", "4f", 0.2859, 0.2859, 0], ["O", "8j", 0.3053, 0.3053, 0.3398]], "relaxed_in": "r²SCAN", "starting_structure": "a calculated one from the Alexandria database"}, "ground_state": {"method": "r²SCAN", "program": "our DFT code", "energy_above_hull_meV_per_atom": 34, "magnetic_order": "antiferromagnetic"}, "notes_on_the_results": {"notes": ["The remaining notes are on the crystal's structure and ground state.", "Where a spin is spread over several atoms, as here, the gap in r²SCAN was typically about half of HSE06's in our tests."]}, "run_times": {"this_property": ["Our DFT code, r²SCAN single point with density of states (18 atoms, 196 k-points, 1,008-point k-mesh for the density of states, spin-polarised): 39 s on 16 vCPUs (AMD EPYC)."]}}